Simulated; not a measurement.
{"formula": "CrPdPt6", "space_group": "P4/mmm", "property": "a calculation that gave no result", "of": {"calculation": "magnetocrystalline anisotropy", "settings": {"functional": "r2SCAN", "self-consistent": false}}, "method": {"name": "magnetocrystalline anisotropy, for the crystal as relaxed in r²SCAN", "program": "dft"}, "notes": ["The remaining notes are on the crystal's structure and ground state.", "r²SCAN can give a metal moments that are too large, or that the real one lacks, and can choose the wrong order."], "structure": {"cell": {"a": 3.91, "c": 7.836}, "sites": [["Cr", "1a", 0, 0, 0], ["Pd", "1b", 0, 0, 0.5], ["Pt", "1c", 0.5, 0.5, 0], ["Pt", "1d", 0.5, 0.5, 0.5], ["Pt", "4i", 0, 0.5, 0.243]], "relaxed_in": "r²SCAN", "starting_structure": "a calculated one from the Open Quantum Materials Database"}, "ground_state": {"method": "r²SCAN", "program": "dft", "energy_above_hull_meV_per_atom": 0, "magnetic_order": "antiferromagnetic"}, "notes_on_the_results": {"notes": ["The anisotropy is not settled, since spin–orbit coupling cants the spins or mixes the levels too strongly for second variation to hold. Second variation gives K = 0.0185 MJ/m³, which isn't given as a value. Spin–orbit coupling is added to the collinear state by second variation. In r²SCAN the spin moments within atomic spheres are Cr ±3.00 μB. The finest k-mesh has 3,969 points, with 136 empty bands and a smearing of 0.1 eV."]}, "run_times": {"this_calculation": ["r²SCAN single point with force-theorem magnetic anisotropy, 3 runs (16 atoms, 147 k-points, spin-polarised): from 49 s to 4.0 min (3,969-point k-mesh for the non-self-consistent bands) on 16 vCPUs (AMD EPYC), summing to 6.8 min.", "pymatgen, Ewald sums of magnetic dipoles: 2 s on 4 vCPUs (AMD EPYC).", "Together these used 1.8 vCPU-hours."]}}